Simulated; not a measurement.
{"formula": "Mg2SiO4", "space_group": "I-42d", "property": "orbital make-up of the electronic states", "method": {"name": "r²SCAN, with Löwdin's projections of the states", "program": "our DFT code", "known_error": "In our tests on 61 crystals, our DFT code and VASP agreed within 0.05 eV on a centre and 1 point on a share nine times in ten, but another choice of orbitals often changes a share by 10 to 60% of itself, and typically moves a centre by 0.1 eV, or by 0.3 for an early metal's d and 0.7 for a metal's p."}, "notes": ["Our DFT code projects the states on free atoms' orbitals, made orthogonal by Löwdin's method, and our own script averages over energy, so counts and shares are approximate.", "A shell's centre is the mean energy of the middle 80% of its filled states, over all its element's atoms, and its marks are the means around their 10% and 90% points. Its count includes its share of the bonds, so a formally empty shell has one too.", "What a shell has below the lowest energy that is counted, as in the 2s bands of N, O and F, is left out, so its count can be short.", "Energies are from the valence-band top, and states are counted down to −12 eV. A shell may have gaps between its marks, so its centre is a mean and needn't be a level. Weight in a distant band can pull a mark far out, and the centre too.", "The shares of the highest filled and the lowest empty state are means over any states that are degenerate with them. Those within 0.3 eV can differ, since a flatter band nearby can outweigh that state.", "The remaining notes are on the crystal's structure and ground state.", "The gap in r²SCAN is typically 20 to 30% too narrow, by our tests."], "caution": "Some of these results are doubtful; see the notes after them.", "structure": {"cell": {"a": 6.933, "c": 6.442}, "sites": [["Mg", "8d", 0.3146, 0.25, 0.125], ["Si", "4a", 0, 0, 0], ["O", "16e", 0.016, 0.1992, 0.8652]], "relaxed_in": "r²SCAN", "starting_structure": "a calculated one from the Alexandria database"}, "values": {"filled_shells": {"Si 3p": {"electrons_per_atom": 0.9, "centre_eV": -3.73, "lower_mark_eV": -4.4, "upper_mark_eV": -2.2}, "O 2p": {"electrons_per_atom": 5.3, "centre_eV": -2.11, "lower_mark_eV": -4.6, "upper_mark_eV": -0.3}}, "shares_within_0.3_eV_of_the_valence_band_top_percent": {"O 2p": 98, "the rest": 2}, "shares_within_0.3_eV_of_the_conduction_band_bottom_percent": {"O 2p": 2, "the rest": 98}, "shares_of_the_highest_filled_state_percent": {"O 2p": 98, "the rest": 1}, "shares_of_the_lowest_empty_state_percent": {"the rest": 100}}, "ground_state": {"method": "r²SCAN", "program": "our DFT code", "energy_above_hull_meV_per_atom": 59, "magnetic_order": "none"}, "notes_on_the_results": {"notes": ["The rest of the states lies in shells that aren't named, such as most elements' outer s, or in no orbital, as between the atoms. At the conduction-band bottom it is so large that the named shells are a poor description. Most metals' empty p shells aren't projected on, so their neighbours' counts and shares take in part of that weight.", "The remaining notes are on the crystal's structure and ground state.", "The crystal lies 59 meV per atom above another structure of this formula, a measured one (COD 9014297) in space group Pnma."]}, "run_times": {"this_property": ["Our DFT code, r²SCAN single point with density of states (14 atoms, 6×6×6 k-mesh, 12×12×12 k-mesh for the density of states): 31 s on 16 vCPUs (AMD EPYC)."]}}